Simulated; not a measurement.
{"material": "amorphous Sc₂Zr₂O₇ on monolayer WSe₂", "family": "amorphous insulators on monolayer channels", "design": {"channel": "WSe2", "host": "Sc", "guest": "Zr", "share": 0.5, "nitrogen": 0}, "what": "one periodic stack of amorphous Sc₂Zr₂O₇ and monolayer WSe₂, with two interfaces", "formula": "Sc22W12Zr22H8O81Se24", "method": "A stack is periodic, with one perfect trigonal prismatic sheet of 12 formula units between the two faces of a film of the insulator. The film was melted and quenched alone by the learned potential PET-MAD, with every mass set to 25 u, and four hydrogens on each face, which extra anions balance (two H₂O in an oxide). Restraints kept it within 21 Å, the anions apart, and each hydrogen on an anion near its face. That potential, with D3's dispersion, laid the sheet on the film and set the stack's height. Then r²SCAN+rVV10 relaxed its atoms for up to about eight steps at Γ, and r²SCAN at one other k-point lined up the sheet and the film's middle by the potentials at their atoms. The insulator's edges are medians over 6 cells of the glass alone, which PET-MAD quenched and r²SCAN relaxed. They are from PBE0 with 1/ε∞ of exact exchange, in one snapshot of PET-MAD's zero-point and 300 K vibrations. The sheet is cut from the 2H crystal, as r²SCAN+rVV10 relaxes that. Its edges are the free sheet's in HSE06, each moved as spin–orbit coupling moves r²SCAN's. The code is our DFT code, but for the crystal, the spin–orbit shifts and the glass's ε∞, which are VASP's.", "check_against_measurements": {"summary": "This method failed its check, against 20 barriers for holes by photoemission on MoS₂ and WS₂ of one or more layers. A change of insulator was 1.31 eV off (root mean square), where 0.5 was allowed and predicting no change gives 1.28. The values were 1.0 eV off, and the worst, one each of TiO₂ and ZnO, 2.5 eV. Three changes of channel on silica were 0.95 eV off, against 0.57. Six conduction edges by internal photoemission were from 0.4 eV too low to 1.4 eV too high. These figures are from before hydrogen was tethered to the anions in the melt. The channel's gap, which the barrier for electrons subtracts, is unchecked, as are the density, the permittivity and the bonds.", "properties": {}}, "caveats": ["The barriers rest on the dipoles of the film's faces, which the potential and the assumed amount of hydrogen set, and the standard errors leave that out. The potential feels no long-range field, and nothing keeps a film unpolarised. So a stack's barriers are for the film's middle, between faces whose own can differ by 2 eV. An insulator that is grown on a sheet may meet it quite differently, and its screening of the sheet's gap isn't included.", "A stack has a gap if r²SCAN gives it over 0.3 eV at its one k-point. The others are averaged in, and the mean is unsound if they are the majority.", "By our own rule, a cell is partly crystallised if its cations' strongest Bragg peak is over half a perfect crystal's. Glassy ones have 0.15 to 0.4 of it, and some lie between.", "The hybrid's gaps of these glasses can miss those of real films by about 2 eV either way. Silica's is 9.9 eV against a measured 8.9 (Afanas'ev and Stesmans, 2000).", "The quick quench leaves defects in some films, such as molecules of water, or silicon with under four anions."], "this_stack": {"electron_barrier_ev": 1.976, "hole_barrier_ev": 2.054, "r2scan_gap_at_one_k_point_ev": 2.244}, "mean_of_all_stacks": {"electron_barrier_ev": 1.65, "hole_barrier_ev": 2.384, "percent_with_a_gap": 100.0}, "partly_crystallised": false, "strongest_bragg_peak_of_the_cations": 0.397, "closest_pair_across_without_hydrogen": {"atoms": "Se–O", "angstrom": 2.8}, "hydrogens_on_no_anion": 0, "oxygens_with_two_or_more_hydrogens": 0, "quench_ps": 14.4, "structure_from_learned_potential": {"lattice_angstrom": [[11.424, 0.0, 0.0], [-5.712, 9.894, 0.0], [0.0, 0.0, 24.289]], "sites_fractional": [["W", 0.1412, 0.6328, 0.0597], ["Se", 0.806, 0.2989, 0.9913], ["Se", 0.8103, 0.2993, 0.1286], ["W", 0.3077, 0.9652, 0.0608], ["Se", 0.9747, 0.6327, 0.9919], ["Se", 0.976, 0.6326, 0.1293], ["W", 0.1419, 0.131, 0.0591], ["Se", 0.8082, 0.7982, 0.992], ["Se", 0.8087, 0.7995, 0.1297], ["W", 0.3085, 0.4652, 0.059], ["Se", 0.9737, 0.1294, 0.9907], ["Se", 0.9746, 0.132, 0.1264], ["W", 0.4754, 0.7995, 0.061], ["Se", 0.1421, 0.4665, 0.9905], ["Se", 0.1384, 0.4618, 0.1253], ["W", 0.4762, 0.2994, 0.0605], ["Se", 0.1416, 0.9636, 0.9916], ["Se", 0.1418, 0.967, 0.1291], ["W", 0.6425, 0.6332, 0.0613], ["Se", 0.31, 0.2985, 0.9908], ["Se", 0.3079, 0.2986, 0.1277], ["W", 0.8068, 0.9638, 0.0602], ["Se", 0.4772, 0.6348, 0.9925], ["Se", 0.4727, 0.6298, 0.1288], ["W", 0.6425, 0.132, 0.0609], ["Se", 0.3094, 0.7997, 0.9921], ["Se", 0.3072, 0.7983, 0.1289], ["W", 0.809, 0.4663, 0.0608], ["Se", 0.4756, 0.1308, 0.993], ["Se", 0.4753, 0.1327, 0.1291], ["W", 0.9749, 0.799, 0.0608], ["Se", 0.6434, 0.4679, 0.9929], ["Se", 0.6418, 0.4652, 0.1295], ["W", 0.9729, 0.2973, 0.058], ["Se", 0.6412, 0.9653, 0.9921], ["Se", 0.642, 0.9656, 0.1296], ["Zr", 0.5169, 0.2561, 0.447], ["Zr", 0.706, 0.579, 0.5156], ["Sc", 0.5112, 0.7815, 0.6958], ["Zr", 0.3309, 0.6033, 0.8181], ["O", 0.2677, 0.7957, 0.4104], ["O", 0.314, 0.6197, 0.6599], ["O", 0.2738, 0.9103, 0.6261], ["O", 0.6564, 0.6564, 0.455], ["Sc", 0.2911, 0.7482, 0.5938], ["Sc", 0.3022, 0.8724, 0.7789], ["Sc", 0.0944, 0.7954, 0.6803], ["O", 0.7375, 0.8302, 0.3479], ["O", 0.6213, 0.4944, 0.683], ["Sc", 0.8526, 0.1989, 0.6835], ["O", 0.769, 0.0937, 0.5385], ["O", 0.1311, 0.9328, 0.4009], ["O", 0.3663, 0.3759, 0.2971], ["Zr", 0.3637, 0.3311, 0.8567], ["Zr", 0.9912, 0.9759, 0.5744], ["O", 0.1043, 0.642, 0.6268], ["O", 0.7099, 0.0218, 0.2823], ["O", 0.7851, 0.8388, 0.5748], ["O", 0.0775, 0.3269, 0.6907], ["Zr", 0.6504, 0.6282, 0.3734], ["O", 0.5958, 0.1328, 0.4824], ["O", 0.4547, 0.9182, 0.7278], ["O", 0.2245, 0.5684, 0.2307], ["O", 0.2863, 0.8433, 0.5176], ["O", 0.7113, 0.9384, 0.6809], ["O", 0.2346, 0.3203, 0.4653], ["Zr", 0.6913, 0.2276, 0.5598], ["O", 0.3801, 0.5069, 0.874], ["O", 0.9623, 0.8678, 0.6547], ["O", 0.4771, 0.63, 0.3467], ["O", 0.4169, 0.3659, 0.7797], ["Zr", 0.9487, 0.8965, 0.3583], ["O", 0.5021, 0.9809, 0.3263], ["Zr", 0.1646, 0.4378, 0.5019], ["O", 0.656, 0.5084, 0.3148], ["O", 0.227, 0.8082, 0.3021], ["O", 0.6657, 0.2998, 0.2851], ["O", 0.9187, 0.4072, 0.6727], ["O", 0.1569, 0.2221, 0.3716], ["O", 0.8987, 0.6352, 0.4802], ["Sc", 0.1882, 0.1806, 0.2935], ["O", 0.3226, 0.1179, 0.3015], ["O", 0.9963, 0.54, 0.29], ["O", 0.1719, 0.2145, 0.8367], ["O", 0.6812, 0.1222, 0.6296], ["Zr", 0.576, 0.8511, 0.3322], ["O", 0.4821, 0.1633, 0.5799], ["Zr", 0.6761, 0.9332, 0.5947], ["Sc", 0.1556, 0.243, 0.6362], ["O", 0.7363, 0.2426, 0.7376], ["O", 0.0078, 0.5957, 0.3972], ["O", 0.5336, 0.4791, 0.5654], ["Zr", 0.1385, 0.1112, 0.4562], ["O", 0.4941, 0.7488, 0.2573], ["Sc", 0.8864, 0.9595, 0.7082], ["O", 0.533, 0.8527, 0.4159], ["O", 0.0923, 0.9164, 0.5141], ["O", 0.3324, 0.6253, 0.5423], ["O", 0.5723, 0.6911, 0.6365], ["O", 0.8891, 0.6169, 0.6822], ["O", 0.1584, 0.6949, 0.7365], ["O", 0.1939, 0.1029, 0.5974], ["Sc", 0.3617, 0.5434, 0.2767], ["Zr", 0.1274, 0.531, 0.6945], ["Sc", 0.7577, 0.4267, 0.7088], ["O", 0.4584, 0.1928, 0.6903], ["O", 0.7076, 0.481, 0.7851], ["Zr", 0.0931, 0.2533, 0.7685], ["O", 0.8576, 0.693, 0.3638], ["Sc", 0.3111, 0.1456, 0.7444], ["Zr", 0.3785, 0.7474, 0.4706], ["O", 0.0223, 0.109, 0.5163], ["Sc", 0.9085, 0.5201, 0.6058], ["O", 0.9047, 0.2622, 0.3183], ["O", 0.753, 0.7504, 0.7288], ["O", 0.1457, 0.1506, 0.7185], ["Zr", 0.3182, 0.9658, 0.3468], ["O", 0.4875, 0.3946, 0.4007], ["O", 0.9423, 0.0898, 0.6335], ["Sc", 0.4695, 0.0283, 0.6599], ["O", 0.3216, 0.7597, 0.8381], ["Sc", 0.8368, 0.5119, 0.3332], ["O", 0.3649, 0.0722, 0.8125], ["Sc", 0.9629, 0.208, 0.3873], ["O", 0.702, 0.3705, 0.6202], ["Sc", 0.5922, 0.5598, 0.7548], ["Sc", 0.2884, 0.0197, 0.5543], ["O", 0.164, 0.4639, 0.7788], ["Zr", 0.6732, 0.0136, 0.4669], ["Sc", 0.3946, 0.5349, 0.6025], ["Sc", 0.5046, 0.3142, 0.3183], ["O", 0.7578, 0.0965, 0.3953], ["O", 0.0197, 0.9989, 0.292], ["O", 0.1994, 0.9438, 0.7342], ["Zr", 0.7603, 0.6943, 0.6478], ["O", 0.1223, 0.2808, 0.2394], ["O", 0.1035, 0.5902, 0.4938], ["O", 0.9945, 0.3397, 0.4479], ["O", 0.9016, 0.1195, 0.7544], ["O", 0.8798, 0.3851, 0.5431], ["O", 0.7672, 0.362, 0.3925], ["O", 0.483, 0.8706, 0.6226], ["O", 0.3004, 0.561, 0.438], ["O", 0.8313, 0.637, 0.5813], ["O", 0.5072, 0.1696, 0.3761], ["O", 0.6774, 0.3922, 0.4952], ["O", 0.1982, 0.4806, 0.3309], ["O", 0.3561, 0.3712, 0.6503], ["Sc", 0.1574, 0.6413, 0.3469], ["O", 0.4791, 0.6579, 0.7636], ["Zr", 0.5004, 0.3304, 0.6261], ["Zr", 0.6889, 0.1754, 0.3314], ["O", 0.3332, 0.1369, 0.4779], ["O", 0.519, 0.2992, 0.878], ["Sc", 0.0479, 0.405, 0.2711], ["Zr", 0.8957, 0.4545, 0.4591], ["O", 0.9482, 0.0249, 0.4153], ["O", 0.1852, 0.3839, 0.5781], ["O", 0.5577, 0.8576, 0.5198], ["Zr", 0.1036, 0.766, 0.4637], ["Sc", 0.3132, 0.4189, 0.3903], ["H", 0.4955, 0.8019, 0.2263], ["H", 0.8012, 0.0405, 0.2769], ["H", 0.0769, 0.2279, 0.207], ["H", 0.2303, 0.6556, 0.2302], ["H", 0.6712, 0.1742, 0.7617], ["H", 0.6728, 0.4189, 0.8158], ["H", 0.5421, 0.273, 0.9122], ["H", 0.4381, 0.1293, 0.8373]]}, "structure_after_r2scan": {"lattice_angstrom": [[11.424, 0.0, 0.0], [-5.712, 9.894, 0.0], [0.0, 0.0, 24.289]], "sites_fractional": [["W", 0.1212, 0.597, 0.0599], ["Se", 0.7857, 0.2639, 0.9911], ["Se", 0.7894, 0.2632, 0.1292], ["W", 0.2882, 0.9311, 0.0603], ["Se", 0.9542, 0.5972, 0.9918], ["Se", 0.956, 0.5975, 0.1297], ["W", 0.1217, 0.0967, 0.0595], ["Se", 0.7871, 0.7623, 0.9921], ["Se", 0.7892, 0.7649, 0.1303], ["W", 0.2878, 0.4301, 0.06], ["Se", 0.9535, 0.0944, 0.9906], ["Se", 0.9544, 0.0967, 0.1275], ["W", 0.4543, 0.7639, 0.0615], ["Se", 0.122, 0.4308, 0.9904], ["Se", 0.1171, 0.4266, 0.1267], ["W", 0.4553, 0.2634, 0.0608], ["Se", 0.121, 0.9291, 0.9913], ["Se", 0.1218, 0.9315, 0.1292], ["W", 0.6219, 0.5981, 0.0621], ["Se", 0.2901, 0.2646, 0.991], ["Se", 0.2876, 0.263, 0.1287], ["W", 0.7873, 0.929, 0.0603], ["Se", 0.4568, 0.5994, 0.9931], ["Se", 0.4527, 0.5952, 0.1302], ["W", 0.6209, 0.0973, 0.0606], ["Se", 0.2891, 0.7642, 0.9916], ["Se", 0.2865, 0.7645, 0.129], ["W", 0.7892, 0.4307, 0.0612], ["Se", 0.4548, 0.0971, 0.9916], ["Se", 0.4545, 0.0969, 0.1297], ["W", 0.9547, 0.7638, 0.0608], ["Se", 0.6231, 0.4331, 0.9937], ["Se", 0.6217, 0.4296, 0.1303], ["W", 0.953, 0.2621, 0.0584], ["Se", 0.6201, 0.9296, 0.9921], ["Se", 0.6221, 0.9314, 0.1295], ["Zr", 0.5244, 0.2707, 0.4457], ["Zr", 0.7135, 0.5955, 0.5162], ["Sc", 0.5217, 0.7991, 0.6979], ["Zr", 0.347, 0.5998, 0.8178], ["O", 0.2739, 0.8091, 0.411], ["O", 0.3256, 0.6342, 0.6605], ["O", 0.2778, 0.9202, 0.6277], ["O", 0.6551, 0.6618, 0.4542], ["Sc", 0.2996, 0.7617, 0.5949], ["Sc", 0.2988, 0.8643, 0.7811], ["Sc", 0.0944, 0.7971, 0.6795], ["O", 0.7431, 0.8404, 0.3491], ["O", 0.628, 0.5066, 0.6864], ["Sc", 0.8506, 0.2035, 0.6853], ["O", 0.7716, 0.1061, 0.5391], ["O", 0.1385, 0.9458, 0.3996], ["O", 0.3699, 0.3845, 0.2915], ["Zr", 0.3787, 0.3382, 0.854], ["Zr", 0.9934, 0.9785, 0.5711], ["O", 0.1112, 0.6482, 0.6266], ["O", 0.7184, 0.033, 0.284], ["O", 0.786, 0.842, 0.5715], ["O", 0.08, 0.3294, 0.688], ["Zr", 0.6564, 0.6367, 0.3725], ["O", 0.5977, 0.1466, 0.4836], ["O", 0.4503, 0.9232, 0.7278], ["O", 0.2296, 0.5633, 0.2256], ["O", 0.2935, 0.8557, 0.5186], ["O", 0.7205, 0.9564, 0.6823], ["O", 0.2413, 0.3362, 0.4652], ["Zr", 0.6927, 0.2391, 0.5613], ["O", 0.3569, 0.4888, 0.8802], ["O", 0.9701, 0.8762, 0.6501], ["O", 0.4829, 0.6395, 0.3465], ["O", 0.4439, 0.4219, 0.7844], ["Zr", 0.9536, 0.9057, 0.3584], ["O", 0.5091, 0.9917, 0.3265], ["Zr", 0.1685, 0.4523, 0.5016], ["O", 0.6605, 0.5187, 0.3125], ["O", 0.2357, 0.8179, 0.3029], ["O", 0.6774, 0.3134, 0.2856], ["O", 0.9246, 0.4158, 0.6754], ["O", 0.1642, 0.238, 0.3713], ["O", 0.9021, 0.6501, 0.478], ["Sc", 0.1927, 0.1905, 0.2935], ["O", 0.327, 0.1276, 0.3018], ["O", 0.007, 0.5504, 0.2901], ["O", 0.2068, 0.2032, 0.8172], ["O", 0.6856, 0.1346, 0.6307], ["Zr", 0.5817, 0.8612, 0.333], ["O", 0.4853, 0.1759, 0.5833], ["Zr", 0.6845, 0.9453, 0.5956], ["Sc", 0.1555, 0.2491, 0.6304], ["O", 0.7336, 0.2494, 0.7385], ["O", 0.0135, 0.6062, 0.3971], ["O", 0.5519, 0.5018, 0.5713], ["Zr", 0.1471, 0.1258, 0.4553], ["O", 0.4973, 0.7617, 0.2574], ["Sc", 0.9038, 0.9745, 0.7048], ["O", 0.5382, 0.8646, 0.4164], ["O", 0.0985, 0.9261, 0.5128], ["O", 0.3389, 0.6373, 0.5422], ["O", 0.5815, 0.7085, 0.6383], ["O", 0.8952, 0.6268, 0.6816], ["O", 0.1571, 0.6936, 0.7361], ["O", 0.1956, 0.109, 0.5952], ["Sc", 0.3721, 0.5556, 0.2752], ["Zr", 0.1369, 0.5368, 0.6935], ["Sc", 0.7682, 0.4398, 0.7112], ["O", 0.4456, 0.196, 0.6939], ["O", 0.7288, 0.5026, 0.7873], ["Zr", 0.103, 0.2596, 0.763], ["O", 0.8624, 0.7009, 0.3627], ["Sc", 0.288, 0.1258, 0.7488], ["Zr", 0.3843, 0.7604, 0.4715], ["O", 0.0312, 0.1211, 0.5159], ["Sc", 0.9144, 0.5267, 0.6069], ["O", 0.9106, 0.2755, 0.3205], ["O", 0.7745, 0.7704, 0.7257], ["O", 0.1365, 0.1431, 0.7112], ["Zr", 0.3238, 0.9761, 0.3474], ["O", 0.4901, 0.4044, 0.3974], ["O", 0.9401, 0.0929, 0.6295], ["Sc", 0.4735, 0.041, 0.6615], ["O", 0.3219, 0.7473, 0.8369], ["Sc", 0.8419, 0.5197, 0.3312], ["O", 0.3686, 0.0631, 0.8127], ["Sc", 0.9679, 0.2196, 0.3887], ["O", 0.707, 0.3802, 0.6236], ["Sc", 0.6205, 0.5913, 0.7576], ["Sc", 0.2947, 0.0314, 0.5545], ["O", 0.1826, 0.4695, 0.7745], ["Zr", 0.6743, 0.0264, 0.4682], ["Sc", 0.4047, 0.55, 0.6033], ["Sc", 0.5096, 0.3245, 0.316], ["O", 0.7636, 0.1103, 0.3973], ["O", 0.0222, 0.0098, 0.2925], ["O", 0.1822, 0.9317, 0.7402], ["Zr", 0.7651, 0.7014, 0.6454], ["O", 0.1042, 0.2691, 0.2392], ["O", 0.1062, 0.6037, 0.4951], ["O", 0.9992, 0.355, 0.4478], ["O", 0.9103, 0.1301, 0.7549], ["O", 0.8801, 0.3952, 0.5428], ["O", 0.7681, 0.3749, 0.3932], ["O", 0.4914, 0.8862, 0.6232], ["O", 0.3007, 0.5756, 0.4363], ["O", 0.8449, 0.6481, 0.5807], ["O", 0.5132, 0.181, 0.3751], ["O", 0.68, 0.4075, 0.4953], ["O", 0.2083, 0.4939, 0.3289], ["O", 0.3556, 0.3807, 0.6484], ["Sc", 0.1661, 0.6515, 0.3484], ["O", 0.5065, 0.6872, 0.7674], ["Zr", 0.5041, 0.3409, 0.6323], ["Zr", 0.6938, 0.1852, 0.3324], ["O", 0.3411, 0.1518, 0.4777], ["O", 0.5315, 0.3013, 0.8726], ["Sc", 0.0546, 0.4127, 0.2716], ["Zr", 0.8982, 0.468, 0.4591], ["O", 0.9566, 0.0368, 0.4149], ["O", 0.1868, 0.3984, 0.5778], ["O", 0.563, 0.8692, 0.5207], ["Zr", 0.1089, 0.7768, 0.4635], ["Sc", 0.3196, 0.4348, 0.3904], ["H", 0.497, 0.8165, 0.2273], ["H", 0.81, 0.0513, 0.2796], ["H", 0.0309, 0.1909, 0.2216], ["H", 0.2319, 0.6491, 0.2265], ["H", 0.6698, 0.1865, 0.7646], ["H", 0.6836, 0.4337, 0.8153], ["H", 0.5935, 0.3245, 0.9028], ["H", 0.4452, 0.1178, 0.8362]]}, "definitions": "The barrier for holes is the channel's valence edge less the insulator's, and that for electrons is the insulator's conduction edge less the channel's. By our own rule, the glass's valence edge passes over one filled level for every 20 anions, which in oxides usually puts it 0.2 to 0.7 eV under the highest, and with nitrogen can put it further. Its conduction edge passes over up to as many empty levels that are spread over fewer than ten atoms.", "run_times": ["r²SCAN and HSE06 on the channel in our DFT code, 2 runs (3 to 12 atoms): 24 to 45 s each on 16 vCPUs (AMD EPYC, Intel Xeon).", "melt, quench and vibrations of the glass with PET-MAD, 6 runs (99 atoms): 992 to 1,340 s each on 4 vCPUs (Intel Xeon).", "r²SCAN relaxation of the glass in our DFT code, 6 runs (99 atoms): 78 to 622 s each on 16 vCPUs (AMD EPYC, Intel Xeon).", "levels of the glass in our DFT code, once with HSE06 and twice with dielectric-dependent PBE0, 6 runs (99 atoms): 232 to 508 s each on 16 vCPUs (AMD EPYC, Intel Xeon).", "melt and quench of the film with PET-MAD, 16 runs (133 atoms): 1,274 to 2,651 s each on 4 vCPUs (AMD EPYC, Intel Xeon).", "relaxation of the sheet on the film with PET-MAD and D3, 16 runs (169 atoms): 392 to 756 s each on 4 vCPUs (AMD EPYC, Intel Xeon).", "r²SCAN+rVV10 relaxation of the stack in our DFT code, 16 runs (169 atoms): 79 to 287 s each on 16 vCPUs (AMD EPYC, Intel Xeon)."]}